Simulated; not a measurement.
{"formula": "InAsSe3", "space_group": "C2/m", "property": "band gap under pressure", "method": {"name": "r²SCAN+rVV10, from cells of slightly less and more volume with the shape and atoms relaxed, at 0 K", "program": "dft", "known_error": "In our tests of r²SCAN on nine mostly stiff crystals without moments, the gap's dE/d ln V was on average 1.0 eV from the measured one and its dE/dP 7 meV per GPa, though a soft crystal's error per GPa can be many times that."}, "notes": ["Its molecules, chains or layers are only weakly bound to one another, so the modulus, and any slope per GPa, is rough."], "caution": "Some of these results are doubtful; see the notes after them.", "structure": {"cell": {"a": 16.908, "b": 3.679, "c": 10.614, "beta": 117.26}, "sites": [["In", "4i", 0.1568, 0, 0.3894], ["As", "4i", 0.441, 0, 0.2337], ["Se", "4i", 0.1451, 0, 0.9233], ["Se", "4i", 0.3182, 0, 0.4097], ["Se", "4i", 0.4313, 0, 0.8148]], "relaxed_in": "r²SCAN+rVV10", "starting_structure": "a calculated one from the Alexandria database"}, "values": {"gap_slope_with_pressure_meV_per_GPa": 49.3, "gap_slope_with_log_volume_eV": -0.8, "least_direct_gap_slope_with_log_volume_eV": -0.8, "hydrostatic_bulk_modulus_GPa": 16.3}, "ground_state": {"method": "r²SCAN+rVV10", "program": "dft", "energy_above_hull_meV_per_atom": 102, "band_gap_eV": 0.41, "magnetic_order": "none"}, "notes_on_the_results": {"notes": ["With 2% less and more volume (steps of 0.02 in ln V), and the shape and atoms relaxed, the pressure changes by +0.36 and −0.30 GPa, which is a bulk modulus of 16.3 GPa. Each 1% of volume changes a by 0.21%, b by 0.09% and c by 0.76%, and the angles too.", "The r²SCAN+rVV10 gap changes by +19 meV when squeezed and by −13 meV when stretched, so dE/d ln V is −0.80 eV and dE/dP is 49.3 meV per GPa.", "The gap stays direct, so the least direct gap has nearly the same slope.", "A slope of under 1 eV in the volume is within the method's error, so even its sign is unsure.", "The remaining notes are on the crystal's structure and ground state.", "In r²SCAN+rVV10, a gap as narrow as this crystal's is often half the real one, or less."]}, "run_times": {"this_property": ["r²SCAN+rVV10 relaxation in a fixed cell, 9 runs (10 atoms, 144 k-points): from 14 s (1 step) to 52 s (6 steps) on 16 vCPUs (AMD EPYC), summing to 3.9 min.", "r²SCAN+rVV10 single point with band energies, 3 runs (10 atoms, 81 k-points, bands at 60 k-points): 9 to 11 s each on 16 vCPUs (AMD EPYC), summing to 29 s.", "Together these used 70 vCPU-minutes."]}}